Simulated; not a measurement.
{"formula": "K2CuCdF6", "space_group": "Cmmm", "property": "altermagnetism and spin splitting", "method": {"name": "r²SCAN+U (U = 3 eV on Cu)", "program": "dft", "known_error": "Its classing of a given order agreed with a second analysis for all 137 antiferromagnets in our tests, so it is as sure as the calculated order and structure."}, "notes": ["The remaining notes are on the crystal's structure and ground state.", "In our tests on five chlorides and bromides, the gap in r²SCAN with a U was up to 1.5 eV too narrow. We have tested no fluoride, whose gap may be several eV too narrow.", "r²SCAN+U can choose the wrong magnetic order, or give one to a crystal that really has none.", "With a U, an order of the d orbitals can distort a crystal far more than it really does."], "caution": "The crystal's structure or ground state is in some doubt; see the notes after the results.", "structure": {"cell": {"a": 8.2, "b": 8.418, "c": 4.32}, "sites": [["K", "4e", 0.25, 0.25, 0], ["Cu", "2c", 0.5, 0, 0.5], ["Cd", "2d", 0, 0, 0.5], ["F", "2a", 0, 0, 0], ["F", "2b", 0.5, 0, 0], ["F", "4h", 0.2695, 0, 0.5], ["F", "4j", 0, 0.2585, 0.5]], "relaxed_in": "r²SCAN+U (U = 3 eV on Cu)", "starting_structure": "a calculated one, made by putting other elements into a structure from the Materials Project or the Crystallography Open Database and relaxing it with the learned potential PET-OMat"}, "values": {"is_altermagnet": false, "largest_spin_moment_within_a_sphere_μB": 0.81}, "ground_state": {"method": "r²SCAN+U", "program": "dft", "energy_above_hull_meV_per_atom": 29, "magnetic_order": "antiferromagnetic"}, "notes_on_the_results": {"notes": ["In the calculated order, spins are opposed in all of the Cu–Cu pairs at 4.32 Å and in all at 5.88 Å. The real crystal's pattern can be another.", "It isn't an altermagnet, since a translation takes one spin's atoms to the other's, which makes the two spins' bands the same at every k-point. None of the orders that were searched is one.", "The remaining notes are on the crystal's structure and ground state.", "The crystal's relaxation began in space group P4/mmm with 10 atoms in the primitive cell, and didn't keep that symmetry.", "In rougher runs, whose k-points may differ, another magnetic order lies only 1.7 meV per Cu above the one that is given, and has a gap in r²SCAN+U that is about 0.3 eV narrower."]}}